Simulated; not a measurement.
{"formula": "Au5Zn3", "space_group": "P4/mmm", "property": "optical response and colour of a metal", "method": {"name": "r²SCAN", "program": "dft", "known_error": "In our tests on 21 metals, its reflectance near 633 nm missed the measured one by 4 percentage points in the median, but by 19 to 28 in copper, TiN and AuAl₂, and in an earlier test by 38 in VN."}, "notes": ["The spectrum is that of independent particles, without local fields or spin–orbit coupling. The free electrons' damping isn't calculated, but taken as 0.1 eV. The transitions between bands are smeared by 0.1 eV, and their lifetimes, which would smooth peaks and dips, are left out.", "A reflectance is a flat surface's at normal incidence, and the colour is that of its mirror reflection in daylight. They and ε are means over polarisations. The film is free-standing and has that mean ε, and the sunlight is AM1.5G. The sphere is far smaller than the wavelength, and a value for a range is a mean over photon energy.", "r²SCAN puts the filled d bands of Au too high, so any transitions from them begin too low, in a true metal by some tenths of an eV.", "The lowest plasmon is taken as the first energy at which ε₁ rises through zero with an ε₂ under 2, or under 5 if that zero is sharp."], "structure": {"cell": {"a": 3.234, "c": 12.318}, "sites": [["Au", "1a", 0, 0, 0], ["Au", "2g", 0, 0, 0.2363], ["Au", "2h", 0.5, 0.5, 0.383], ["Zn", "1b", 0, 0, 0.5], ["Zn", "2h", 0.5, 0.5, 0.1241]], "relaxed_in": "r²SCAN", "starting_structure": "a calculated one from the Open Quantum Materials Database"}, "values": {"unscreened_plasma_energy_of_free_electrons_eV": 7.98, "least_unscreened_plasma_energy_over_polarisations_eV": 6.93, "polarisation_of_plasmon_and_onset": "across c", "lowest_plasmon_eV": null, "interband_onset_eV": null, "reflectance_percent": {"450 nm": 61, "550 nm": 77, "633 nm": 85, "650 nm": 86}, "permittivity_at_633_nm": {"ε1": -19, "ε2": 7.4}, "interband_ε2": {"0.5 eV": 73, "0.75 eV": 52, "1 eV": 35, "1.25 eV": 19, "1.5 eV": 11, "2 eV": 6.3, "3 eV": 6.8, "5 eV": 4.3}, "plasmonic_quality_−ε1/ε2_at_633_nm": 2.5, "colour_CIELAB": {"L*": 90, "a*": 3, "b*": 12, "C*": 13}, "sunlight_absorbed_by_an_opaque_piece_percent": 18, "daylight_through_a_10_nm_film_percent": 40, "width_of_hyperbolic_range_eV": 0.0, "absorption_of_a_small_sphere_in_water_um2_per_um3": {"400 to 700 nm": 23, "700 to 1350 nm": 1.4}, "mean_interband_ε2_from_800_to_2500_nm": 34}, "ground_state": {"method": "r²SCAN", "program": "dft", "energy_above_hull_meV_per_atom": 8, "magnetic_order": "none"}, "notes_on_the_results": {"notes": ["The free electrons' plasma energy is 7.98 eV (8.5 across c and 6.9 along c). The plasmon is given for light polarised across c, where the crystal conducts best. That polarisation's ε₁ first rises through zero at 5.73 eV, but with an ε₂ of 4.0 that is too damped to count as a plasmon. With such a loss a zero counts only if its width is under a fifth of its energy, and this one's width is more than that energy. That polarisation has no plasmon up to 22 eV.", "Up to 8 eV, the mean ε₂ of the transitions between bands has a local peak of 7.0 at 2.7 eV. For light polarised across c, the ε₂ of the transitions between bands is already over 1 at 0.3 eV, the lowest energy that is looked at, so no onset is given.", "The absorption of a small sphere of it in water has no strong, clear peak between 0.5 and 5 eV, but rises to 93 μm² per μm³ by 5 eV. The sphere's plasmon needs ε₁ near −3.5 and a small ε₂.", "From 5.73 eV to 5.80 eV, ε₁ is negative for one polarisation and positive for another. But to count as hyperbolic it has to be larger in size than ε₂ in both, and no such range is 0.05 eV wide. Within that stretch it comes nearest at 5.78 eV, where ε is 0.04 + 4.0i across c and −0.04 + 3.8i along c.", "The remaining notes are on the crystal's structure and ground state.", "The crystal lies 8 meV per atom above another structure of this formula, one from the Materials Project in space group Ibam."]}, "run_times": {"this_property": ["r²SCAN single point with independent-particle optics (8 atoms, 484 k-points, 242-point k-mesh for the optics, 108 bands, k·p interpolation between the k-points): 61 s on 4 vCPUs (AMD EPYC)."]}}